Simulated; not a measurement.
{"title": "Ga(CH₃)₃(g) → Ga(CH₃)₂* + CH₃*, at two top atoms that face each other across a trough (bare In and bare N) on InN(10-10)", "sort": "dissociative adsorption", "process": "epitaxy on InN from the vapour, or its doping, pretreatment or contamination", "equation": "Ga(CH₃)₃(g) → Ga(CH₃)₂* + CH₃*", "surface": "InN(10-10): the unreconstructed m-plane. It is clean. The site is two top atoms that face each other across a trough (In and N), which are bare. In the equation, * marks a group on the surface.", "molecules": ["trimethylgallium"], "series": [{"series": "dissociative adsorption, as the crystal changes (reaction: Ga(CH₃)₃(g) → Ga(CH₃)₂* + CH₃*; face: (10-10); cover of the other sites: none; site: two top atoms that face each other across a trough)", "what_changes": "the crystal", "here": "InN, at two top atoms that face each other across a trough (bare In and bare N)"}, {"series": "dissociative adsorption, as the site changes (reaction: Ga(CH₃)₃(g) → Ga(CH₃)₂* + CH₃*; crystal: InN; face: (10-10); cover of the other sites: none)", "what_changes": "the site", "here": "at two top atoms that face each other across a trough (bare In and bare N)"}, {"series": "dissociative adsorption, as the reaction changes (crystal: InN; face: (10-10); cover of the other sites: none; at two top atoms that face each other across a trough (bare In and bare N))", "what_changes": "the reaction", "here": "Ga(CH₃)₃(g) → Ga(CH₃)₂* + CH₃*"}], "method": {"slab": "The slab has 6 atomic layers, and was built at the bulk's r²SCAN+rVV10 lattice constants. Its lowest two layers are held, as is the underside's ending of H. The top's reconstruction and cover were chosen, and weren't tested against others. For this record DFT relaxed all but the 48 held atoms of the slab's 112 (In₄₈N₄₈H₁₆), in a periodic cell of 14.15 by 11.41 Å at 90° (1.61 nm²) that is 25 Å high.", "dft": "Plane-wave PAW DFT in our DFT code, with a cutoff of 510 eV (around which the plane waves fade out), a 2×2 mesh of k-points shifted from Γ by 0.5 and 0.5 of a step, Gaussian smearing of 0.02 eV and a dipole correction. Each gas is one molecule in a box, at the same cutoff. Structures were converged on r²SCAN+rVV10's own forces, to 0.03 eV/Å unless a doubt says otherwise, by our optimiser, in which a learned potential only chooses the next point. Each energy is then a single point with a search for lower electronic states, magnetic ones included. The values in HSE06-D3(BJ), rev-vdW-DF2 and RPBE are such single points on r²SCAN+rVV10's structures, and not those methods' own minima or saddles. RPBE has no dispersion term, so can put a state that dispersion binds, as it does a large adsorbed molecule, far too high.", "search": "Paths were searched with the potential PET-MAD (PET-MAD-S 1.6, learned from r²SCAN without spin), with D3(BJ) added. From 2 choices of reacting atoms it relaxed 113 poses with the bonds half made, tried to climb from 9 of them to saddles, and drove the bonds from 10 other starts, and found 10 paths, repeats included. The choices were of these sorts: Ga(CH₃)₂ goes to the In atom and CH₃ to the N atom; Ga(CH₃)₂ goes to the N atom and CH₃ to the In atom. 2 of the lowest paths were then tried in DFT. The record gives one that runs downhill from the gas if there is one, and otherwise the lowest, preferring those without side reactions. Each saddle has a negative curvature in DFT, and was followed down on both sides. A lower path, or another reaction altogether, may exist. Any barrier between the gas and the path's start wasn't searched for in DFT.", "zero_point_terms": "They are harmonic, from the vibrations of 15 atoms at and around the reacting bonds, with all the others held. Each is for r²SCAN+rVV10's own states, and needn't suit a method whose value is between others. None is given for a value whose free molecule isn't wholly among those atoms. ", "warnings": "The optimiser's points go through the program's interface for dynamics, which can warn of a trajectory's energy whenever the search jumps to an unrelated structure. A real change of electronic state at a given structure shows against its single point, and is then listed as a doubt."}, "known_errors": ["This sort of step missed our check against measurements. Against 3 measured activation energies of hydrides' and HCl's sticking on Si(001) and Ge(001), with zero-point terms added and the lowest of our mechanisms for each, r²SCAN+rVV10 was off by 0.33 eV on average (98% of their mean size), and too low in each. On the same structures the error was 0.26 eV (77%) in HSE06-D3(BJ), 0.21 eV (62%) in rev-vdW-DF2, 0.19 eV (57%) in RPBE. An apparent activation energy of sticking is only a rough measure of the saddle's energy from the gas.", "In 94 random steps of this kind, a second search with two to four times the tries found a path more than 0.1 eV lower, or one with no barrier, in 6, where barriers averaged 1.0 eV. Six slower ones hadn't ended, and neither search can find a mechanism that wasn't among its routes.", "On our structures, mostly of non-metals, VASP's single points repeated 133 of r²SCAN+rVV10's barriers to 0.008 eV on average (1% of their mean size), and 159 reaction energies to 0.012 eV (1%). A finer k-mesh moved such values by under 0.01 eV on average (under 1%), and by 0.17 eV at most.", "Energies are electronic ones, extrapolated to no smearing, with no zero-point, thermal or entropy terms and no spin–orbit coupling. They hold for this slab and coverage, and the slab's size wasn't varied for this case."], "reacting_bonds": {"site_and_mechanism": "Ga(CH₃)₂ goes to the N atom and CH₃ to the In atom", "bonds_to_form": ["Ga113–N14", "C114–In2"], "bonds_to_break": ["Ga113–C114"]}, "outcome": "One saddle was found on the path.", "values": [{"quantity": "barrier", "definition": "The energy of the saddle less that of the path's start.", "eV": {"r²SCAN+rVV10": 0.02, "HSE06-D3(BJ)": 0.04, "rev-vdW-DF2": 0.02, "RPBE": 0.02}, "agreement": "The slab's 3 methods with dispersion span 0.02 eV.", "zero_point_term_to_add_eV": {"r²SCAN+rVV10": 0.0}}, {"quantity": "saddle's energy from the gas", "definition": "The energy of the saddle less that of the reactants apart. It's negative where the saddle lies below the gas's level.", "eV": {"r²SCAN+rVV10": -1.92, "HSE06-D3(BJ)": -1.99, "rev-vdW-DF2": -1.51, "RPBE": -0.38}, "agreement": "The slab's 3 methods with dispersion agree on the sign, and span 0.48 eV, or 25% of r²SCAN+rVV10's value. RPBE, without dispersion, has the same sign as r²SCAN+rVV10."}, {"quantity": "reverse barrier", "definition": "The energy of the saddle less that of the path's end.", "eV": {"r²SCAN+rVV10": 0.22, "HSE06-D3(BJ)": 0.26, "rev-vdW-DF2": 0.31, "RPBE": 0.43}, "agreement": "The slab's 3 methods with dispersion span 0.09 eV, or 41% of r²SCAN+rVV10's value.", "zero_point_term_to_add_eV": {"r²SCAN+rVV10": 0.0}}, {"quantity": "adsorption energy", "definition": "The energy of the path's start less that of the reactants apart. It's negative where the gas binds, before it reacts. Only places near the reacting sites were searched.", "eV": {"r²SCAN+rVV10": -1.94, "HSE06-D3(BJ)": -2.03, "rev-vdW-DF2": -1.54, "RPBE": -0.4}, "agreement": "The slab's 3 methods with dispersion agree on the sign, and span 0.49 eV, or 25% of r²SCAN+rVV10's value. RPBE, without dispersion, has the same sign as r²SCAN+rVV10."}, {"quantity": "reaction energy", "definition": "The energy of the path's end less that of the reactants apart. It's negative where the step releases energy. The product is the minimum in which this path ends, and may not be the lowest.", "eV": {"r²SCAN+rVV10": -2.13, "HSE06-D3(BJ)": -2.24, "rev-vdW-DF2": -1.82, "RPBE": -0.82}, "agreement": "The slab's 3 methods with dispersion agree on the sign, and span 0.42 eV, or 20% of r²SCAN+rVV10's value. RPBE, without dispersion, has the same sign as r²SCAN+rVV10."}], "notes": ["No rate is given, since the barrier or the vibrations that were calculated don't support one."], "states": {"about": "All of these are r²SCAN+rVV10's, unless a key names another method. An atom's number is its place in the cell, and a bonded neighbour is any atom within about 1.3 times the sum of the covalent radii, which at a saddle can be a mere contact. Energies count from the surface before the step, with any arriving gas far away. An imaginary wavenumber is from DFT's curvature along a direction that the optimiser's model gave, so its size is a lower limit. Stiff vibrations are the harmonic ones above 1300 cm⁻¹, of the atoms around the reacting bonds alone. A slab's gap and edges are those of the whole thin slab at its k-points, surface states and underside included, so they aren't the material's own. Those points omit Γ, so they can overstate even the slab's gap, and serve only to compare states. Where a molecule has no bound empty level, its LUMO is a state of its box. The dipole is the whole cell's, and is positive where its positive end is on top.", "in_order": [{"state": "the surface before the step", "is": "a minimum", "bonded_neighbours_Å": {"In2": "N6 2.04, N23 2.12, N22 2.12", "N14": "In10 2.04, In18 2.11, In19 2.11"}, "bader_charges_e": {"In2": 1.42, "N14": -1.45}, "gap_eV": {"r²SCAN+rVV10": 1.18, "HSE06-D3(BJ)": 1.8}, "band_edges_from_the_vacuum_eV": {"r²SCAN+rVV10": {"highest_filled": -5.43, "lowest_empty": -4.24}, "HSE06-D3(BJ)": {"highest_filled": -5.75, "lowest_empty": -3.95}}, "dipole_e_Å": 0.51}, {"state": "the arriving gas", "is": "a molecule of GaC₃H₉", "lengths_Å": {"Ga113–C114": 1.96}, "stiff_vibrations_per_cm": [1447, 1454, 3019, 3089, 3118], "bonded_neighbours_Å": {"Ga113": "C118 1.96, C114 1.96, C122 1.96", "C114": "H116 1.09, H117 1.09, H115 1.09, Ga113 1.96"}, "bader_charges_e": {"Ga113": 1.31, "C114": -0.41}, "homo_lumo_gap_eV": {"r²SCAN+rVV10": 5.45, "HSE06-D3(BJ)": 6.18}}, {"state": "the path's start", "is": "a minimum", "energy_eV": -1.94, "lengths_Å": {"Ga113–N14": 2.04, "C114–In2": 3.41, "Ga113–C114": 2.02}, "stiff_vibrations_per_cm": [1430, 1463, 2943, 3026, 3067], "bonded_neighbours_Å": {"In2": "N6 2.05, N22 2.13, N23 2.13", "N14": "Ga113 2.04, In10 2.09, In19 2.14, In18 2.14", "Ga113": "C122 2.00, C118 2.02, C114 2.02, N14 2.04", "C114": "H115 1.09, H117 1.10, H116 1.10, Ga113 2.02"}, "bader_charges_e": {"In2": 1.48, "N14": -1.54, "Ga113": 1.39, "C114": -0.43, "sum over the atoms from the gas": -0.13}, "gap_eV": {"r²SCAN+rVV10": 1.17, "HSE06-D3(BJ)": 1.8}, "dipole_e_Å": 0.4}, {"state": "the saddle", "is": "a saddle", "energy_eV": -1.92, "lengths_Å": {"Ga113–N14": 2.03, "C114–In2": 2.78, "Ga113–C114": 2.09}, "angles_deg": {"C114–Ga113–N14": 110, "Ga113–C114–In2": 83}, "imaginary_wavenumber_per_cm": 36, "stiff_vibrations_per_cm": [1427, 1469, 2940, 3007, 3053], "bonded_neighbours_Å": {"In2": "N6 2.06, N22 2.14, N23 2.15, Ga113 3.27", "N14": "Ga113 2.03, In10 2.09, In19 2.16, In18 2.17", "Ga113": "C122 1.98, C118 2.02, C114 2.09, N14 2.03, In2 3.27", "C114": "H117 1.10, H115 1.10, H116 1.10, Ga113 2.09"}, "bader_charges_e": {"In2": 1.52, "N14": -1.53, "Ga113": 1.38, "C114": -0.47, "sum over the atoms from the gas": -0.1}, "gap_eV": {"r²SCAN+rVV10": 1.12, "HSE06-D3(BJ)": 1.75}, "dipole_e_Å": 0.46}, {"state": "the path's end", "is": "a minimum", "energy_eV": -2.13, "lengths_Å": {"Ga113–N14": 1.92, "C114–In2": 2.2, "Ga113–C114": 2.92}, "stiff_vibrations_per_cm": [1444, 1473, 2973, 3046, 3135], "bonded_neighbours_Å": {"In2": "N6 2.10, N23 2.22, N22 2.23, C114 2.20", "N14": "Ga113 1.92, In10 2.12, In19 2.19, In18 2.21", "Ga113": "N14 1.92, C118 1.95, C122 1.96", "C114": "H115 1.09, H116 1.10, H117 1.10, In2 2.20"}, "bader_charges_e": {"In2": 1.47, "N14": -1.56, "Ga113": 1.38, "C114": -0.4, "sum over the atoms from the gas": 0.13}, "gap_eV": {"r²SCAN+rVV10": 0.88, "HSE06-D3(BJ)": 1.48}, "dipole_e_Å": 0.68}]}, "structures": {"about": "Positions in Å of the reacting groups and the atoms that hold them, with the vacuum along +z. The slab is periodic in its plane, so two bonded atoms may be printed a cell apart. The minima and saddles are r²SCAN+rVV10's.", "the path's start": "In2 5.31 2.96 14.59; N6 5.31 4.99 14.84; In10 5.31 -2.70 14.62; N14 5.31 -0.62 14.79; In18 3.50 -0.01 13.82; In19 7.11 -0.01 13.82; N22 3.54 2.13 13.75; N23 7.08 2.13 13.75; Ga113 5.31 0.06 16.71; C114 3.67 1.21 17.02; H115 3.46 1.21 18.09; H116 3.81 2.27 16.76; H117 2.78 0.81 16.51; C118 6.95 1.20 17.02; H119 7.15 1.21 18.10; H120 7.84 0.81 16.52; H121 6.81 2.26 16.75; C122 5.30 -1.75 17.55; H123 4.40 -2.29 17.20; H124 6.20 -2.29 17.20; H125 5.30 -1.84 18.64", "the saddle": "In2 5.27 2.89 14.69; N6 5.30 4.95 14.85; In10 5.31 -2.67 14.60; N14 5.33 -0.59 14.83; In18 3.51 0.00 13.82; In19 7.14 -0.01 13.80; N22 3.52 2.13 13.72; N23 7.05 2.13 13.77; Ga113 5.45 0.29 16.65; C114 3.96 1.74 16.85; H115 3.92 1.69 17.95; H116 3.97 2.82 16.67; H117 3.02 1.32 16.47; C118 7.22 1.21 16.99; H119 7.44 1.13 18.06; H120 8.05 0.73 16.45; H121 7.18 2.28 16.77; C122 4.94 -1.22 17.83; H123 3.94 -1.56 17.55; H124 5.64 -2.05 17.69; H125 4.93 -0.99 18.89", "the path's end": "In2 5.26 2.95 14.98; N6 5.31 5.04 14.79; In10 5.30 -2.84 14.49; N14 5.33 -0.76 14.87; In18 3.52 0.00 13.85; In19 7.11 0.01 13.85; N22 3.57 2.13 13.77; N23 7.00 2.15 13.85; Ga113 5.42 -0.49 16.76; C114 4.58 2.30 16.97; H115 5.34 2.26 17.75; H116 3.88 3.09 17.24; H117 3.99 1.37 16.97; C118 7.09 0.19 17.53; H119 6.93 0.49 18.56; H120 7.86 -0.57 17.48; H121 7.45 1.05 16.96; C122 3.93 -1.35 17.70; H123 3.00 -1.11 17.20; H124 4.06 -2.44 17.69; H125 3.88 -1.04 18.75"}, "run_times": ["relaxations with the learned potential PET-MAD and D3(BJ) (112 atoms): 45 s on 8 vCPUs (AMD EPYC).", "search for the step's paths with the learned potential PET-MAD and D3(BJ) (125 atoms): 3,544 s on 16 vCPUs (AMD EPYC).", "r²SCAN+rVV10 relaxation in our DFT code, with the learned potential PET-MAD choosing the steps, 2 runs (112 to 125 atoms): 50 to 201 s each on 16 vCPUs (AMD EPYC, Intel Xeon).", "r²SCAN+rVV10 single point in our DFT code, with a search for lower electronic states, 5 runs (112 to 125 atoms): 121 to 511 s each on 16 vCPUs (AMD EPYC, AMD EPYC 9755, Intel Xeon).", "r²SCAN+rVV10 relaxation of a molecule in our DFT code, with the learned potential PET-MAD choosing the steps (13 atoms): 19 s on 8 vCPUs (AMD EPYC).", "r²SCAN+rVV10 single point of a molecule in our DFT code, with a search for lower electronic states (13 atoms): 30 s on 8 vCPUs (AMD EPYC).", "r²SCAN+rVV10 search for saddles and their ends in our DFT code, with the learned potential PET-MAD choosing the steps (125 atoms): 7,673 s on 16 vCPUs (Intel Xeon).", "rev-vdW-DF2 single point of a molecule in our DFT code, with a search for lower electronic states (13 atoms): 15 s on 8 vCPUs (AMD EPYC).", "RPBE single point of a molecule in our DFT code, with a search for lower electronic states (13 atoms): 14 s on 8 vCPUs (AMD EPYC).", "HSE06-D3(BJ) single point of a molecule in our DFT code, with a search for lower electronic states (13 atoms): 25 s on 8 vCPUs (AMD EPYC).", "rev-vdW-DF2 single point in our DFT code, with a search for lower electronic states (112 atoms): 107 s on 16 vCPUs (AMD EPYC).", "RPBE single point in our DFT code, with a search for lower electronic states (112 atoms): 62 s on 16 vCPUs (AMD EPYC).", "HSE06-D3(BJ) single point in our DFT code, with a search for lower electronic states (112 atoms): 29 s on one H200.", "rev-vdW-DF2 single points on 3 structures in our DFT code, with a search for lower electronic states (125 atoms): 1,170 s on 16 vCPUs (Intel Xeon).", "RPBE single points on 3 structures in our DFT code, with a search for lower electronic states (125 atoms): 1,474 s on 16 vCPUs (Intel Xeon).", "HSE06-D3(BJ) single points on 3 structures in our DFT code, with a search for lower electronic states (125 atoms): 84 s on one H100.", "r²SCAN+rVV10 force constants by finite differences in our DFT code, 4 runs (112 to 125 atoms): 1,589 to 3,154 s each on 16 vCPUs (AMD EPYC, Intel Xeon, Intel Xeon 6975P-C).", "r²SCAN+rVV10 force constants by finite differences in our DFT code (13 atoms): 222 s on 8 vCPUs (AMD EPYC)."]}